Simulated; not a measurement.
{"formula": "VFe2AlB4", "space_group": "Pmmm", "property": "relaxed structure and formation energy", "method": {"name": "r²SCAN", "program": "dft", "known_error": "On magnetic metals in our tests, it missed measured formation enthalpies by 0.08 eV per atom and volumes by 2% on average. Its competing phases and elements may have used any of our builds. Put on one zero, their energies agreed within 0.13 meV per atom in nine of ten, but about one magnetic run in fifty ended in another state."}, "notes": ["A learned potential took the relaxation's first steps, and DFT finished it. No distortion of lower symmetry was looked for, except any that an order of spins or orbitals brings, so the crystal may be unstable against one.", "The hull is built from a list of measured and predicted phases of these elements, in the same method. Most of those were relaxed by a learned potential and then loosely by DFT, which in a few left the potential's cell as it was.", "In our tests the cohesive energies of 22 transition metals missed by 0.4 eV per atom on average, and a compound carries its elements' errors in proportion.", "The states at the Fermi level are averaged over about 0.1 eV.", "A label such as B1 counts that element's sites, in the structure's order.", "Our list of phases has no other structure of this formula, so none was compared.", "r²SCAN puts the magnetic metals Cr, Fe and Co too low in energy beside many of their compounds, so one that has been made can seem unstable, most of all where that element is among its competing phases. In our tests, the formation energies of CoSb, Co₂P, Zr₂Co, HfCo₂, FeGe, FeSi and Cr₃Si lay about 0.1 to 0.2 eV per atom above measured ones, but those of Pt's alloys with Cr or Fe (CrPt₃, FePt, FePt₃ and Fe₃Pt) lay about as far below.", "r²SCAN can give a metal moments that are too large, or that the real one lacks, and can choose the wrong order."], "structure": {"cell": {"a": 2.929, "b": 2.929, "c": 8.005}, "sites": [["V", "1a", 0, 0, 0], ["Fe", "2r", 0, 0.5, 0.2996], ["Al", "1d", 0.5, 0, 0.5], ["B", "2s", 0.5, 0, 0.2232], ["B", "2t", 0.5, 0.5, 0.1088]], "relaxed_in": "r²SCAN", "before_relaxation": {"source": "a calculated one, made by putting other elements into a structure from the Materials Project or the Crystallography Open Database and relaxing it with the learned potential PET-OMat", "space_group": "Pmmm", "cell": {"a": 2.931, "b": 2.948, "c": 8.017}, "sites": [["V", "1a", 0, 0, 0], ["Fe", "2r", 0, 0.5, 0.2987], ["Al", "1d", 0.5, 0, 0.5], ["B", "2s", 0.5, 0, 0.2233], ["B", "2t", 0.5, 0.5, 0.1091]]}}, "values": {"formation_energy_eV_per_atom": -0.486, "energy_above_hull_meV_per_atom": 3, "cohesive_energy_eV_per_atom": 5.78, "band_gap_eV": 0.0, "states_at_fermi_level_per_eV_per_atom": 0.21, "unenhanced_sommerfeld_coefficient_mJ_per_K2_per_mol_of_atoms": 0.5, "density_g_per_cm3": 5.63, "volume_Å3_per_atom": 8.58, "magnetic_order": "antiferromagnetic", "kind_of_order_is_decided_in_this_method": true, "net_moment_μB_per_formula_unit": 0.0, "dimensions_of_bonding": 3, "is_polar": false, "nearest_neighbours_Å": {"B–B": 1.73, "Fe–B": 2.12, "Al–B": 2.22, "V–B": 2.25}, "neighbours": {"V": "12 B (8 at 2.25 and 4 at 2.31 Å), 4 Fe at 2.81 Å and 4 V at 2.93 Å", "Fe": "6 B (2 at 2.12 and 4 at 2.16 Å), 4 Al at 2.62 Å, 2 V at 2.81 Å and 4 Fe at 2.93 Å", "Al": "2 B at 2.22 Å (180° apart) and 8 Fe at 2.62 Å", "B1": "2 B at 1.73 Å (116° apart), 4 Fe at 2.16 Å, 1 Al at 2.22 Å and 2 V at 2.31 Å", "B2": "3 B (2 at 1.73 and 1 at 1.74 Å), 2 Fe at 2.12 Å and 4 V at 2.25 Å"}, "shortest_distances_of_other_pairs_Å": {"Al–Al": 2.93}, "lowest_mixture_of_other_formulas": [{"formula": "Fe2AlB2", "space_group": "Pbam", "share_of_atoms": 0.625, "formation_energy_eV_per_atom": -0.319, "structure_is_from": "our own calculations"}, {"formula": "VB2", "space_group": "P6/mmm", "share_of_atoms": 0.375, "formation_energy_eV_per_atom": -0.774, "structure_is_from": "the Materials Project"}], "energy_above_that_mixture_meV_per_atom": 3}, "notes_on_the_results": {"notes": ["The formation energy is relative to bcc V, ferromagnetic bcc Fe, fcc Al and α-rhombohedral B.", "Its electrons could fill whole bands, but these overlap the next by at least 1.71 eV."]}, "run_times": {"relaxation_and_ground_state": ["The learned potential PET-OMat, first guess at the structure, which DFT may not use (8 atoms): 9 s on 4 vCPUs (AMD EPYC).", "r²SCAN single point, 10 runs (8 atoms): from 7 s (128 k-points, spin-polarised) to 17 s (704 k-points, spin-polarised, light settings) on 4 vCPUs (AMD EPYC), summing to 2.1 min.", "r²SCAN single point, 18 runs (spin-polarised): from 7 s (16 atoms, 352 k-points, light settings) to 16 s (16 atoms, 384 k-points, light settings) on 16 vCPUs (AMD EPYC), summing to 3.1 min.", "r²SCAN relaxation, 3 runs (spin-polarised): from 12 s (8 atoms, 616 k-points, 6 steps) to 25 s (16 atoms, 676 k-points, 5 steps) on 16 vCPUs (AMD EPYC), summing to 52 s.", "r²SCAN single point, 2 runs (16 atoms, 384 k-points, spin-polarised, light settings): 13 to 15 s each on 16 vCPUs (AMD EPYC).", "r²SCAN single point with band energies (16 atoms, 676 k-points, bands at 302 k-points, spin-polarised): 27 s on 16 vCPUs (AMD EPYC).", "Together these used 88 vCPU-minutes."]}}